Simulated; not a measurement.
{"formula": "Li7PuO6", "space_group": "R3", "property": "orbital make-up of the electronic states", "method": {"name": "r²SCAN+U (U = 1 eV on Pu), with Löwdin's projections of the states", "program": "dft", "known_error": "We haven't tested it with a U on an f shell, and without a U another choice of orbitals often changes a share by 10 to 60% of itself, and typically moves a centre by 0.1 eV, or by 0.3 for an early metal's d and 0.7 for a metal's p."}, "notes": ["The DFT code projects the states on free atoms' orbitals, made orthogonal by Löwdin's method, and our own script averages over energy, so counts and shares are approximate.", "A shell's centre is the mean energy of the middle 80% of its filled states, over all its element's atoms, and its marks are the means around their 10% and 90% points. Its count includes its share of the bonds, so a formally empty shell has one too.", "What a shell has below the lowest energy that is counted, as in the 2s bands of N, O and F, is left out, so its count can be short.", "Energies are from the valence-band top, and states are counted down to −12 eV. A shell may have gaps between its marks, so its centre is a mean and needn't be a level. Weight in a distant band can pull a mark far out, and the centre too.", "The U lowers the filled states of the shell that it acts on and raises the empty ones, so these figures depend on its size.", "In reality the 5f states of Pu are much changed by spin–orbit coupling and by correlation, which are left out, so their figures are only a rough guide.", "The shares of the highest filled and the lowest empty state are means over any states that are degenerate with them. Those within 0.3 eV can differ, since a flatter band nearby can outweigh that state.", "The rest of the states lies in shells that aren't named, such as most elements' outer s, or in no orbital, as between the atoms. Most metals' empty p shells aren't projected on, so their neighbours' counts and shares take in part of that weight.", "The d shell of Pu is wide enough to take in part of the neighbours' states, so its weight in the filled states can be too high.", "The remaining notes are on the crystal's structure and ground state.", "r²SCAN+U can choose the wrong magnetic order, or give one to a crystal that really has none."], "caution": "The crystal's structure or ground state is in some doubt; see the notes after the results.", "structure": {"cell": {"a": 5.619, "c": 15.397}, "sites": [["Li", "3a", 0, 0, 0], ["Li", "9b", 0.0037, 0.6169, 0.4717], ["Li", "9b", 0.0129, 0.2869, 0.5665], ["Pu", "3a", 0, 0, 0.3538], ["O", "9b", 0.0425, 0.3647, 0.1063], ["O", "9b", 0.0451, 0.7033, 0.9348]], "relaxed_in": "r²SCAN+U (U = 1 eV on Pu)", "starting_structure": "a calculated one from the Open Quantum Materials Database"}, "values": {"filled_shells": {"Pu 6d": {"electrons_per_atom": 1.7, "centre_eV": -3.12, "lower_mark_eV": -3.7, "upper_mark_eV": -2.3}, "Pu 5f": {"electrons_per_atom": 4.6, "centre_eV": -1.52, "lower_mark_eV": -2.8, "upper_mark_eV": -0.1}, "O 2p": {"electrons_per_atom": 5.1, "centre_eV": -2.02, "lower_mark_eV": -3.3, "upper_mark_eV": -0.8}}, "shares_within_0.3_eV_of_the_valence_band_top_percent": {"Pu 5f": 48, "O 2p": 48, "the rest": 4}, "shares_within_0.3_eV_of_the_conduction_band_bottom_percent": {"Pu 5f": 95, "O 2p": 4, "the rest": 2}, "shares_of_the_highest_filled_state_percent": {"O 2p": 54, "Pu 5f": 43, "the rest": 3}, "shares_of_the_lowest_empty_state_percent": {"Pu 5f": 99, "O 2p": 1, "the rest": 1}, "other_spins_edge_below_the_valence_band_top_eV": 0.65, "other_spins_edge_above_the_conduction_band_bottom_eV": 0.38, "top_and_bottom_have_opposite_spins": false}, "ground_state": {"method": "r²SCAN+U", "program": "dft", "energy_above_hull_meV_per_atom": 27, "magnetic_order": "ferromagnetic", "kind_of_order_is_decided_in_this_method": false}, "notes_on_the_results": {"notes": ["The remaining notes are on the crystal's structure and ground state.", "The ground state's moments on plutonium are the spins alone, without the orbital moments that spin–orbit coupling brings. The real moments on plutonium, and their order, may be quite different, or they may vanish.", "The magnetic order is undecided, since the lowest states are too close to rank with confidence.", "The electrons with a U may settle in several states, and this is the lowest that a search found in this cell."]}, "run_times": {"this_property": ["r²SCAN+U single point with density of states (14 atoms, 6×6×6 k-mesh, 12×12×12 k-mesh for the density of states, spin-polarised): 38 s on 16 vCPUs (AMD EPYC)."]}}